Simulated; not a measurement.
{"formula": "Sc3MgHf2", "space_group": "P4/mmm", "property": "Bader charges", "method": {"name": "r²SCAN, with Bader's analysis of the density", "program": "our DFT code", "known_error": "In our tests on over 100 crystals, our DFT code's and VASP's mean charges of an element differed by 0.01 e in the median, and by about 0.3 e at most, in perchlorates, where our DFT code's match a calculation with all the electrons."}, "notes": ["Sites are numbered by element in the order of the structure's list, and are given only where an element's atoms differ by 0.05 e or more.", "A Bader charge is not an oxidation state: in a salt it's usually smaller, and in an alloy it also counts how the atoms share the space.", "Our own script averages the atoms' charges, and gives any maximum of the density on a bond between two like atoms of a non-metal or metalloid to those atoms.", "Electrons between the atoms, as in an electride, count as an atom's unless the density has a maximum there.", "The values leave out spin–orbit coupling."], "values": {"mean_charges_e": {"Sc": 1.08, "Mg": -0.51, "Hf": -1.37}, "charges_of_unlike_sites_e": {"Sc1": 1.15, "Sc2": 1.05}, "mean_basin_volumes_Å3": {"Sc": 15.2, "Mg": 26.5, "Hf": 34.1}}, "structure": {"cell": {"a": 3.218, "c": 13.568}, "sites": [["Sc", "1a", 0, 0, 0], ["Sc", "2g", 0, 0, 0.3288], ["Mg", "1d", 0.5, 0.5, 0.5], ["Hf", "2h", 0.5, 0.5, 0.1711]], "relaxed_in": "r²SCAN", "starting_structure": "a calculated one from the Alexandria database"}, "ground_state": {"method": "r²SCAN", "program": "our DFT code", "energy_above_hull_meV_per_atom": 38, "magnetic_order": "none"}, "run_times": {"this_property": ["Our DFT code, r²SCAN single point with Bader charges (6 atoms, 676 k-points): 20 s on 4 vCPUs (AMD EPYC)."]}}